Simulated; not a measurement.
{"formula": "Tm5(BO3)2F9", "space_group": "C2/c", "property": "band gap", "method": {"name": "HSE06, without phonons or spin–orbit coupling", "program": "our DFT code"}, "notes": ["Real 4f levels can lie within the gap, and absorb light below it.", "The remaining notes are on the crystal's structure and ground state.", "Tm is calculated as trivalent, with its 4f electrons held in the core, so their moment and levels are left out. Its PAW file is pslibrary's, regenerated with an added f projector that was set by agreement with VASP.", "Tm's empty 4f level may really lie below the conduction band, and narrow the gap."], "values": {"band_gap_eV": 8.14, "gap_type": "direct", "valence_top_at": "Γ", "conduction_bottom_at": "Γ", "least_direct_gap_eV": 8.14}, "structure": {"cell": {"a": 20.098, "b": 5.952, "c": 8.125, "beta": 100.21}, "sites": [["Tm", "4e", 0, 0.1118, 0.25], ["Tm", "8f", 0.1097, 0.3891, 0.9072], ["Tm", "8f", 0.1939, 0.122, 0.3199], ["B", "8f", 0.1113, 0.0965, 0.5633], ["O", "8f", 0.0906, 0.2412, 0.4343], ["O", "8f", 0.0925, 0.1037, 0.718], ["O", "8f", 0.1596, 0.0609, 0.0397], ["F", "4e", 0, 0.4875, 0.25], ["F", "8f", 0.0316, 0.1839, 0.9882], ["F", "8f", 0.1322, 0.4281, 0.1861], ["F", "8f", 0.2107, 0.425, 0.4815], ["F", "8f", 0.2258, 0.2193, 0.7862]], "relaxed_in": "r²SCAN", "starting_structure": "a calculated one from the Materials Project"}, "ground_state": {"method": "r²SCAN", "program": "our DFT code", "energy_above_hull_meV_per_atom": 17, "band_gap_eV": 6.94, "magnetic_order_without_4f_moments": "none"}, "notes_on_the_results": {"on_the_method": {"known_error": "In our tests on 19 crystals other than halides to which it gave over 6 eV, HSE06 missed the measured gap, mostly an edge of absorption, by 0.65 eV on average, and was usually too narrow."}}, "run_times": {"this_property": ["Our DFT code, HSE06 single point with band energies (44 atoms, 15 k-points, bands at 5 k-points): 7.6 min on 16 vCPUs (AMD EPYC)."]}}